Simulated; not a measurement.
{"formula": "BaFe2Nb2(PO4)6", "space_group": "R3", "property": "magnetic ground state among collinear orders", "method": {"name": "r²SCAN+U (U = 2.5 eV on Fe)", "program": "dft", "known_error": "On oxides and halides with a U in our tests, it told rightly whether a magnet has a net moment or is an antiferromagnet in 158 of 184, missed measured ordered moments by 0.3 μB on average, and gave an order to 10 of 11 that really have none. Its competing phases and elements may have used any of our builds. Put on one zero, their energies agreed within 0.13 meV per atom in nine of ten, but about one magnetic run in fifty ended in another state."}, "notes": ["The moments are spins alone, and a site's is that within a sphere whose radius is about 0.4 of its atom's shortest bond.", "A label such as Fe1 counts that element's sites, in the structure's order.", "In our tests on oxides, the gap in r²SCAN with a U missed measured ones by 0.5 eV on average, and was about as often too wide as too narrow."], "caution": "Some of these results are doubtful; see the notes after them.", "values": {"magnetic_order": "ferrimagnetic", "kind_of_order_is_decided_in_this_method": true, "net_moment_μB_per_formula_unit": 0.0, "site_moments_μB": {"Fe1": 4.03, "Fe2": -4.08, "O3": 0.08, "O4": -0.05, "O5": -0.06, "O6": 0.04}, "list_of_orders": [{"order": "the ground state's order (spins opposed in all of the Fe1–Fe2 pairs at 6.21 Å and all at 6.25 Å)", "energy_meV_per_magnetic_atom": -14.2}, {"order": "spins opposed in all of the Fe1–Fe2 pairs at 6.21 Å and none at 6.25 Å", "energy_meV_per_magnetic_atom": -10.3}, {"order": "spins opposed in 2/3 of the Fe1–Fe2 pairs at 6.21 Å and 2/3 at 6.25 Å", "energy_meV_per_magnetic_atom": -9.5}, {"order": "spins opposed in 2/3 of the Fe1–Fe2 pairs at 6.21 Å and 1/3 at 6.25 Å", "energy_meV_per_magnetic_atom": -8.2}, {"order": "parallel spins", "energy_meV_per_magnetic_atom": 0}]}, "structure": {"cell": {"a": 8.392, "c": 23.527}, "sites": [["Ba", "3a", 0, 0, -0.0006], ["Fe", "3a", 0, 0, 0.1477], ["Fe", "3a", 0, 0, 0.6463], ["Nb", "3a", 0, 0, 0.3474], ["Nb", "3a", 0, 0, 0.8472], ["P", "9b", 0.0068, 0.2898, 0.7444], ["P", "9b", 0.0068, 0.721, 0.2462], ["O", "9b", -0.0014, 0.8151, 0.9012], ["O", "9b", 0.0684, 0.2184, 0.3933], ["O", "9b", 0.0314, 0.8255, 0.1922], ["O", "9b", 0.0841, 0.2271, 0.6969], ["O", "9b", 0.1807, 0.73, 0.2657], ["O", "9b", 0.136, 0.4913, 0.7573], ["O", "9b", 0.1587, 0.4658, 0.4662], ["O", "9b", 0.1914, 0.7422, 0.9626]], "relaxed_in": "r²SCAN+U (U = 2.5 eV on Fe)", "starting_structure": "a calculated one from the Materials Project"}, "ground_state": {"method": "r²SCAN+U", "program": "dft", "energy_above_hull_meV_per_atom": 17}, "notes_on_the_results": {"notes": ["By their coarse meshes of k-points, the list's energies can be several meV off.", "The crystal lies 17 meV per atom above another structure of this formula, one from the Materials Project in space group P2_1/c.", "Its opposed Fe moments are equal, as in an antiferromagnet, and it counts as ferrimagnetic only because no symmetry relates their sites. Spins are opposed in all of the Fe1–Fe2 pairs at 6.21 Å and in all at 6.25 Å.", "This is the lowest state found from nine collinear starts. The list's distances and energies, per Fe, are from rougher runs with fewer k-points, on the structure relaxed from parallel spins. With the full k-points, and relaxed only where that promised a gain, this state lies 14.2 meV per Fe below parallel spins. Relaxing this order promised next to no gain, so its structure is the one to which the parallel start relaxed. The list leaves out further states, from −6.1 up."]}}